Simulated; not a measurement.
{"formula": "Ba2ThRuO6", "space_group": "C2/m", "property": "relaxed structure and formation energy", "method": {"name": "r²SCAN", "program": "our DFT code", "known_error": "On oxides and halides in our tests, it missed measured formation enthalpies by 0.07 eV per atom and volumes by 1% on average. Its competing phases and elements may have used any of our builds. Put on one zero, their energies agreed within 0.13 meV per atom in nine of ten, but about one magnetic run in fifty ended in another state."}, "notes": ["A learned potential took the relaxation's first steps, and DFT finished it. No distortion of lower symmetry was looked for, except any that an order of spins or orbitals brings, so the crystal may be unstable against one.", "The values with spin–orbit coupling rest on a further run, with no atom moved and the spins started along c. All the others leave it out. In our tests on ThN and ThTe, the coupling raised the formation energy by 0.01 eV per atom in our DFT code, but by 0.06 and 0.03 in VASP.", "The hull is built from a list of measured and predicted phases of these elements, in the same method. Most of those were relaxed by a learned potential and then loosely by DFT, which in a few left the potential's cell as it was.", "In our tests the cohesive energies of 22 transition metals missed by 0.4 eV per atom on average, and a compound carries its elements' errors in proportion.", "In our tests the cohesive energies of Th to Cm missed by up to 1 eV per atom.", "A label such as O1 counts that element's sites, in the structure's order.", "The formation energy is relative to bcc Ba, fcc Th, hcp Ru and O₂ molecules.", "Our list of phases has no other structure of this formula, so none was compared.", "Thorium has no stable isotope, so this crystal is radioactive.", "Its gap is called direct or indirect in the zone of the magnetic cell, which is twice as large as the crystal's primitive cell and folds its bands.", "The magnetic orders were compared without spin–orbit coupling, which is strong on Ru, and can change which is lowest.", "r²SCAN can choose the wrong magnetic order, or give one to a crystal that really has none."], "caution": "Some of these results are doubtful; see the notes after them.", "structure": {"cell": {"a": 10.369, "b": 6.053, "c": 6.078, "beta": 125.44}, "sites": [["Ba", "4i", 0.2486, 0, 0.745], ["Th", "2a", 0, 0, 0], ["Ru", "2d", 0, 0.5, 0.5], ["O", "4i", 0.2706, 0, 0.2312], ["O", "8j", 0.0201, 0.2625, 0.2843]], "relaxed_in": "r²SCAN", "before_relaxation": {"source": "a calculated one from the Alexandria database", "space_group": "Fm-3m", "cell": {"a": 8.61}, "sites": [["Ba", "8c", 0.25, 0.25, 0.25], ["Th", "4a", 0, 0, 0], ["Ru", "4b", 0.5, 0.5, 0.5], ["O", "24e", 0.265, 0, 0]]}}, "values": {"formation_energy_eV_per_atom": -2.821, "energy_above_hull_meV_per_atom": 46, "cohesive_energy_eV_per_atom": 6.16, "band_gap_eV": 0.32, "gap_is_direct": false, "least_direct_gap_eV": 0.34, "density_g_per_cm3": 7.52, "volume_Å3_per_atom": 15.54, "magnetic_order": "antiferromagnetic", "kind_of_order_is_decided_in_this_method": true, "net_moment_μB_per_formula_unit": 0.0, "formation_energy_with_spin_orbit_eV_per_atom": -2.824, "band_gap_with_spin_orbit_eV": 0.32, "dimensions_of_bonding": 3, "is_polar": false, "nearest_neighbours_Å": {"Ru–O": 1.95, "Th–O": 2.27, "Ba–O": 2.83}, "neighbours": {"Ba": "12 O at 2.83 to 3.26 Å [BaO₁₂ cuboctahedron]", "Th": "6 O (4 at 2.27 and 2 at 2.30 Å) [ThO₆ octahedron]", "Ru": "6 O (2 at 1.95 and 4 at 2.04 Å) [RuO₆ octahedron]", "O1": "1 Ru at 1.95 Å, 1 Th at 2.30 Å and 4 Ba (1 at 2.83, 2 at 3.04 and 1 at 3.26 Å)", "O2": "1 Ru at 2.04 Å, 1 Th at 2.27 Å and 4 Ba at 2.88 to 3.17 Å"}, "shortest_distances_of_other_pairs_Å": {"Ba–Ru": 3.68, "Ba–Th": 3.69}, "lowest_mixture_of_other_formulas": [{"formula": "Ba2RuO4", "space_group": "I4/mmm", "share_of_atoms": 0.7, "formation_energy_eV_per_atom": -2.298, "structure_is_from": "the Materials Project"}, {"formula": "ThO2", "space_group": "Fm-3m", "share_of_atoms": 0.3, "formation_energy_eV_per_atom": -4.194, "structure_is_from": "the Materials Project"}], "energy_above_that_mixture_meV_per_atom": 46}, "notes_on_the_results": {"notes": ["The crystal's relaxation began in space group Fm-3m with 10 atoms in the primitive cell, and didn't keep that symmetry.", "Through its 12 O, Ba shares faces with 6 Ba, 4 Th and 4 Ru, and corners with 12 Ba. Through its 6 O, Th shares faces with 8 Ba, and corners with 6 Ru. Through its 6 O, Ru shares faces with 8 Ba, and corners with 6 Th.", "Against the structure on which the magnetic orders were first compared, the lowest one's relaxation strains the crystal by up to 1.3% and shifts atoms by up to 0.23 Å.", "The starting structure's symmetry leaves electrons in a partly filled degenerate level, so strains that split it were tried too, and led to this state.", "Spin–orbit coupling changes the gap by at most a third, and on average narrows the direct gaps by under a third of the least one, so the bands are taken not to be inverted by it.", "Without a U, the gap in r²SCAN of a compound with moments on an open d shell can be several times too narrow."]}, "run_times": {"relaxation_and_ground_state": ["The learned potential PET-MAD, first guess at the structure, which DFT may not use (10 atoms): 14 s on 4 vCPUs (AMD EPYC).", "Our DFT code, r²SCAN single point, 13 runs: from 7 s (10 atoms, 6×6×6 k-mesh, light settings) to 44 s (20 atoms, 108 k-points, spin-polarised, light settings) on 4 vCPUs (Intel Xeon), summing to 4.0 min.", "Our DFT code, r²SCAN single point, 7 runs (spin-polarised): from 11 s (20 atoms, 108 k-points, light settings) to 39 s (40 atoms, 64 k-points, light settings) on 16 vCPUs (Intel Xeon), summing to 2.7 min.", "Our DFT code, r²SCAN relaxation, 5 runs (spin-polarised): from 8 s (10 atoms, 6×6×6 k-mesh, 5 steps) to 74 s (20 atoms, 75 k-points, 11 steps) on 16 vCPUs (Intel Xeon), summing to 2.3 min.", "Our DFT code, r²SCAN single point with band energies, 3 runs (20 atoms, spin-polarised): from 15 s (36 k-points, bands at 11 k-points) to 62 s (108 k-points, bands at 145 k-points) on 16 vCPUs (Intel Xeon), summing to 1.9 min.", "Our DFT code, r²SCAN+SOC single point with band energies, 2 runs (20 atoms, 36 k-points): 49 s (bands at 11 k-points) and 58 s (with a search for the band edges over many further k-points) on 16 vCPUs (Intel Xeon).", "Together these used 2.6 vCPU-hours."]}}